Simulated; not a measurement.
{"step": "Si2Cl6* → SiCl2SiCl3* + Cl*", "covered_by": "acac*, 5 in the cell, or 3.4 a nm²", "abbreviations": {"acac": "acetylacetonate, C5H7O2"}, "face": "CoSi₂(111)", "about": "Part of a network of reactions for the thermal atomic layer deposition of CoSi2 on itself. The slab was cut from the crystal at rev-vdW-DF2's lattice (a = 5.349 Å), and is 10.7 Å thick, with its lowest 50% of atoms held and Si outermost. In rev-vdW-DF2 it had the lowest surface energy of 18 endings of 9 low-index faces that aren't polar, each in its smallest cell, at chemical potentials midway between those of the film's equilibria with its two neighbouring solids. In rev-vdW-DF2's tests of this slab with Cl, CO and an adatom, a finer k-mesh than the energies' moved an energy of adsorption by up to 0.02 eV (1.6%), a wider cell (where the site was the same) by 0.01 eV (1.2%), and more held layers by 0.09 eV (7.5%), where the percentages are of those energies' mean size.", "method": "Plane-wave PAW DFT in our DFT code. rev-vdW-DF2 made the structures and vibrations, from starts that learned potentials proposed, and r²SCAN+rVV10, optB88-vdW and RPBE are single points on those structures. optB88-vdW is close kin to rev-vdW-DF2, so their agreement shows little. RPBE has no dispersion, so it binds large fragments too weakly, to the slab and to each other. A star marks what is adsorbed. Energies are electronic, with no zero-point energy unless they say so. PET-MAD ran with D3 dispersion. The slab is Co48Si96, with its lowest 72 atoms held, in a cell of 1.49 nm² by 32.5 Å, with a dipole correction. Its k-mesh is 2×2 shifted for structures and 3×3 shifted for energies, which are extrapolated from a Gaussian smearing of 0.2 eV. Each energy had a search for lower electronic states. rev-vdW-DF2's also tested for a magnet, and the other methods have spin only where it found one. In a bond or a structure the slab's atoms are marked (s) and the layer's (l), and z is from the slab's highest atom under the layer alone. Atoms count as bonded within 1.22 times the sum of their covalent radii plus 0.1 Å, and hollows of different stacking aren't told apart. Wavenumbers are with the slab held still, so by the reduced mass the stretch of a bond to one of its atoms is too low, by up to about half where that atom is much the lighter. The layer is held still too, so the stretch of a heavy atom's bond to one of its light atoms can be several times too low. The layer's copies are spectators, and whatever the equation names is added to them. Every structure has that same count, which stay whole on the slab but are arranged anew, and its energy is taken against the layer alone, as its own search arranged it, which needn't be the lowest way. What is added can squeeze the spectators into the rest of a small cell, which can cost more than on a wide face at this coverage. Only a metal atom that is added, bare or in a complex, may bond to spectators, and not if one of its ligands is their like. Any other bond to one counts as another species, and so as another step. Whether such a layer would form, or last at a process's temperature, isn't tested here. Each reactant and product is at its lowest found, in a cell of its own with the whole layer. But Si2Cl6* was sought by landing the free molecule, so a lower form may lie behind a barrier. A path may pass through such a form, and the values still count from the given one.", "the_layer_alone_in_rev-vdW-DF2": {"copies_by_their_bonds": {"O to 1 Si (×2)": 5}}, "search": "The learned potential PET-MAD began 18 scans and 40 guesses with the bonds half made, tried tops in 112 further arrangements of the spectators, and refined the lowest. DFT tried 3 of its lowest paths, and a lower one may exist. Moves between sites, of the spectators too, are taken to be faster than the step.", "known_errors": ["Against 15 barriers of small molecules on Ru, Rh, Ir and NiAl, derived from measurements (three are those of functionals that match molecular beams, one of them RPBE), the mean absolute error was 0.41 eV (46% of the mean size) in rev-vdW-DF2, 0.50 (55%) in r²SCAN+rVV10, 0.35 (39%) in optB88-vdW and 0.16 (18%) in RPBE. On average rev-vdW-DF2 put the 7 from the gas 0.56 eV (77%) too low, the 5 splittings on the surface 0.29 eV (31%) too low and the 3 recombinations 0.28 eV (22%) too high. In rev-vdW-DF2, 29 differences between them of over 0.2 eV (0.87 on average) were 58% off, and 86% had the right sign. So rev-vdW-DF2 missed our pass mark (0.2 eV and 25%, with differences under 50% off and 85% right in sign). RPBE met it. Trends between faces are barely tested. No measured case had a halogen, a precursor or a large ligand, or was on Mo or a silicide.", "That check is of clean faces. Among spectators only two values were checked, water's binding among O on Ru and CO's barrier to burning among O on Rh (with 0.44 of a layer, against the measured 0.5), and the mean absolute error was 0.18 eV (20% of the mean size) in rev-vdW-DF2, 0.33 (37%) in r²SCAN+rVV10, 0.18 (21%) in optB88-vdW and 0.27 (30%) in RPBE. These are too few for a pass.", "A lower arrangement may exist. A fragment that is no step's reactant has seldom had such a start.", "Of 161 random states and tops on covered faces, a search twice as long from another seed found one lower by over 0.1 eV for 29 (18%), by 1.12 eV at most, and only a higher one for 25. It found one for 1 of the 2 that had none.", "In 14 random cases with no spin in the narrower cells, VASP's r²SCAN+rVV10 gave the saddles' heights over their two ends within 0.008 eV of this program's on average (1.0% of their mean size), and 0.04 eV at worst."], "outcome": "The top is a saddle that was converged on DFT's forces, with a negative curvature along its mode. DFT relaxations from its two sides gave the structures before and after it. Those could stop at 0.05 eV/Å, so either may be a shelf and no true minimum.", "top_above_the_reactants_eV": {"covered": {"r²SCAN+rVV10": 2.0, "optB88-vdW": 0.54, "RPBE": 1.87}, "clean": {"rev-vdW-DF2": 0.85, "r²SCAN+rVV10": 0.83, "optB88-vdW": 0.93, "RPBE": 1.33}}, "top_above_the_free_molecule_eV": {"covered": {"r²SCAN+rVV10": 1.52, "optB88-vdW": -0.11, "RPBE": 2.14, "signs": "differ"}, "clean": {"rev-vdW-DF2": 0.36, "r²SCAN+rVV10": 0.32, "optB88-vdW": 0.28, "RPBE": 1.71}}, "rates": {"about": "By transition-state theory, at kT/h over the highest in free energy of the top and the two sides, with no tunnelling, diffusion or count of equivalent paths. Where two fragments meet, a constant is per site, and is to be multiplied by both coverages. The adsorbate's atoms vibrate harmonically on a rigid slab, with imaginary modes and those under 50 cm⁻¹ raised to that, which understates the entropy of what is loosely bound. They leave out the layer's own vibrations and the entropy of its arrangements. The products apart have no energy here, so no rise to them is counted.", "°C": [200, 300, 400], "forward": {"rev-vdW-DF2_zero_point_change_to_the_top_eV": -0.05, "rev-vdW-DF2_prefactor_over_the_top_at_300_°C_per_s": "4.9e+12", "log10_rate_constant_per_s": {"rev-vdW-DF2": [2.4, 4.3, 5.6], "r²SCAN+rVV10": [-8.1, -4.5, -1.9], "optB88-vdW": [7.3, 8.3, 9.0], "RPBE": [-6.8, -3.4, -0.9], "range": [15.4, 12.8, 10.9], "range_without_RPBE": [15.4, 12.8, 10.9]}}, "from_the_gas": {"about": "Of an ideal gas that is trapped at every collision, and then either leaves or takes this step, on 15 sites a nm². It assumes a free way to where the path begins, which may be a ready hole in the layer, so the real chance may be orders of magnitude lower.", "collisions_per_site_and_s_at_10_Pa": [4900.0, 4500.0, 4100.0], "log10_chance_per_collision_if_the_way_in_is_free": {"rev-vdW-DF2": [-10.0, -8.8, -7.9], "r²SCAN+rVV10": [-20.2, -17.2, -15.1], "optB88-vdW": [-2.8, -2.9, -2.9], "RPBE": [-26.8, -22.6, -19.7], "range": [24.0, 19.7, 16.8], "range_without_RPBE": [17.4, 14.3, 12.2]}}}, "in_rev-vdW-DF2": {"apart": {"Si2Cl6*": "it lies clear of the slab", "Cl*": "Cl to 1 Si"}, "along_the_path": {"before": {"eV_against_the_top_on_the_structures_mesh": -0.73, "parting_Si5–Cl8_Å": 2.05, "bonded": "it lies clear of the slab"}, "top": {"eV_against_the_top_on_the_structures_mesh": 0.0, "parting_Si5–Cl8_Å": 2.43, "bonded": "no bond to the slab"}, "after": {"eV_against_the_top_on_the_structures_mesh": -0.78, "parting_Si5–Cl8_Å": 3.67, "bonded": "Cl to 1 Si"}}, "at_the_top": {"bonds_to_the_slab_Å": "none, and the nearest contact is 2.82 Å", "own_bonds_Å": {"Cl1–Si2": 2.1, "Si2–Cl3": 2.08, "Si2–Cl4": 2.1, "Si2–Si5": 2.41, "Si5–Cl6": 2.13, "Si5–Cl7": 2.13, "Si5–Cl8": 2.43}, "bader_charge_e": -0.77, "bader_charges_e": {"Cl1": -0.74, "Si2": 1.9, "Cl3": -0.72, "Cl4": -0.74, "Si5": 1.56, "Cl6": -0.73, "Cl7": -0.73}, "work_function_eV": {"the_layer_alone": 2.62, "with_it": 4.08}, "wavenumbers_cm-1": "154i 18 31 35 41 50 52 59 73 83 115 117 129 147 161 170 184 223 310 421 457 474 498 534", "to_the_nearest_spectators_Å": ["Cl8–H(l) 2.48", "Cl6–H(l) 2.57", "Cl7–H(l) 2.82"], "structure_Å": "Cl1 0.00 0.00 6.01; Si2 1.95 0.34 6.69; Cl3 1.81 0.71 8.73; Cl4 2.95 -1.50 6.51; Si5 2.91 1.96 5.18; Cl6 4.83 2.10 6.10; Cl7 1.88 3.63 6.00; Cl8 3.18 2.22 2.79; H(l) 0.78 2.86 2.87; H(l) 6.27 3.63 4.61; H(l) 2.58 4.98 3.62"}}, "notes": ["Some of the clean face's values are from a cell of another width.", "In RPBE the reactant lies above the free molecule at this structure, so barriers and rates from that state mean little there."], "doubts": ["Some of these results are doubtful; see the notes after them."], "notes_on_the_results": {"doubts": ["Si2Cl6*, with the layer, moves an atom of the slab by about 0.93 Å, so it doesn't simply lie on the face as that was cut.", "Cl*, with the layer, moves an atom of the slab by about 0.99 Å, so it doesn't simply lie on the face as that was cut.", "Past the top one product has yet to bond to the surface. DFT didn't follow the rest of the way, so the barrier may be too low."]}, "run_times": ["a search for a fragment's layers with the learned potential PET-MAD (270 atoms): 12,859 s on 16 vCPUs (AMD EPYC).", "anneals by molecular dynamics, and relaxations with a learned potential, and not DFT (214 atoms): 112 s on one shared H100.", "relaxations with a learned potential, and not DFT (214 atoms): 5 s on one shared H100.", "rev-vdW-DF2 relaxation of a slab in our DFT code, 4 runs (214 atoms): 685 to 832 s each on 16 vCPUs (AMD EPYC).", "rev-vdW-DF2 single point on a slab in our DFT code, with a search for lower electronic states, 2 runs (214 to 222 atoms): 589 to 690 s each on 32 vCPUs (AMD EPYC).", "a search for a fragment's poses with the learned potential PET-MAD (152 atoms): 1,192 s on 16 vCPUs (Intel Xeon).", "a search for a step's saddles with the learned potential PET-MAD, 2 runs (152 to 222 atoms): 2,127 to 7,182 s each on 16 vCPUs (AMD EPYC, Intel Xeon).", "a search for a fragment's poses among spectators with the learned potential PET-MAD (222 atoms): 1,717 s on 16 vCPUs (AMD EPYC).", "rev-vdW-DF2 search for a saddle and its ends in our DFT code, with the learned potential PET-MAD choosing the steps (222 atoms): 4,149 s on 16 vCPUs (Intel Xeon).", "r²SCAN+rVV10 single point on a slab in our DFT code, with a search for lower electronic states, 2 runs (214 to 222 atoms): 240 to 324 s each on 32 vCPUs (AMD EPYC).", "optB88-vdW single point on a slab in our DFT code, with a search for lower electronic states, 2 runs (214 to 222 atoms): 80 to 90 s each on 32 vCPUs (AMD EPYC).", "RPBE single point on a slab in our DFT code, with a search for lower electronic states, 2 runs (214 to 222 atoms): 63 to 64 s each on 32 vCPUs (AMD EPYC).", "rev-vdW-DF2 single point on a slab in our DFT code, with a search for lower electronic states (214 atoms): 65 s on 16 vCPUs (AMD EPYC).", "rev-vdW-DF2 force constants of an adsorbate by finite differences in our DFT code, 2 runs (222 atoms): 1,249 to 1,972 s each on 16 vCPUs (Intel Xeon)."]}